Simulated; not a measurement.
{"formula": "SiO2", "space_group": "P3_221", "property": "point defect", "of": {"defect": "Ga on Si's site"}, "method": {"name": "r²SCAN supercell at one k-point, searched from several starting structures in PBEsol, relaxed in VASP, given its energies by single points in our DFT code, corrected for its size, and set against HSE06's band edges, with VASP's changes of energy in a larger supercell of 162 atoms", "program": "VASP 6.6.1 for the supercells' structures, with our DFT code for their energies, our DFT code for the band edges and the permittivity, and pydefect 0.10.1 for the correction", "known_error": "Twenty-four acceptors' levels were 0.26 eV from measured ones on average, and mostly too deep, and localised holes were up to 0.8 eV too deep; formation energies were 0.5 eV off for Schottky and Frenkel pairs, nearly all in halides, and a like calculation of neutral oxygen vacancies was 0.8 eV off; those tests had no larger supercell, with which 21 acceptors' error fell from 0.22 to 0.16 eV. All those tests but the oxygen vacancies' had VASP's energies for the supercells, and not our DFT code's. The cells weren't relaxed again in our DFT code, which would usually change the energies only slightly. A capture's relaxation and emission peak are more sensitive to that."}, "notes": ["Charges from +3 to −1 were calculated, in a supercell of 72 atoms whose images lie 9.8 Å apart. There, at one mean-value k-point, away from Γ, VASP relaxed 25 defect structures with PBEsol, and then, with r²SCAN, the best at each charge that the defect held. A relaxation stops, often at its first step in the second functional, once it is predicted to gain under 4 meV more in the first or 8 meV in the second, and that gain is counted. One that runs out of steps may have up to 50 meV left. The size correction (after Kumagai and Oba) uses a static permittivity of 4.4 to 4.6 by axis.", "No charge more negative than −1 was calculated, so any level at which this Ga takes electrons into its own s shell is missing. Only the nearest neighbours are listed, so longer bonds may be left out. HSE06 often makes so wide a gap too narrow, by a few tenths of an eV or, in the widest, by over 2 eV, so levels may lie further from one edge or both than is given, and one just inside the true gap may be missed. The edges' error also passes into the formation energies of charged states, and of those with a shallow or localised carrier.", "The remaining notes are on the crystal's structure and ground state.", "The gap in r²SCAN is typically 20 to 30% too narrow, by our tests."], "caution": "Some of these results are doubtful; see the notes after them.", "structure": {"cell": {"a": 4.923, "c": 5.418}, "sites": [["Si", "3a", 0.4693, 0, "2/3"], ["O", "6c", 0.1448, 0.7315, 0.5483]], "relaxed_in": "r²SCAN", "starting_structure": "a measured one from the Crystallography Open Database"}, "values": {"host_band_gap_eV": 7.78, "stable_charges": [0, -1], "further_charges_may_be_stable": true, "transition_levels": [{"charges": "0/-1", "above_valence_band_eV": 2.57, "below_conduction_band_eV": 5.21, "kind": "hole localised at the defect"}], "formation_energy_with_fermi_level_at_valence_band_top_eV": {"0": 2.0, "-1": 4.58}, "formation_energy_with_fermi_level_in_mid_gap_eV": 0.69, "growth_for_these_energies": {"favours_the_defect": "most", "chemical_potentials_from_elements_at_0_K_eV": {"Ga": -3.57, "Si": -6.86}, "in_equilibrium_with": ["O₂ gas at 1000 K and 1 bar", "solid Ga₂O₃ from the Materials Project"]}, "unpaired_electrons": {"0": 1, "-1": 0}, "capture_of_a_carrier": {"charge_before": 0, "captures": "electron", "zero_phonon_line_eV": 5.21, "relaxation_energy_eV": 1.44, "mean_phonon_energy_meV": 82, "huang_rhys_factor": 17.6, "classical_barrier_to_nonradiative_capture_eV": 2.47, "emission_peak_if_radiative_eV": 3.77, "emission_width_at_300_K_eV": 0.84}}, "ground_state": {"method": "r²SCAN", "program": "our DFT code", "energy_above_hull_meV_per_atom": 0, "magnetic_order": "none"}, "notes_on_the_results": {"notes": ["Aligned by the mean electrostatic potential, HSE06's valence-band top lies 0.88 eV below r²SCAN's, and its conduction-band bottom 0.30 eV above r²SCAN's, whose gap is 6.60 eV with the supercell's settings. Unless it is said below, a deep level stays put while those edges move, so its depth changes by that edge's shift.", "The formation energies and levels are from single points in our DFT code with r²SCAN, at the same k-point, on the structures that VASP relaxed: the perfect cell's and the defect's at charges of +3, +2, +1, 0 and −1, and also as the trapped hole distorts it. The elements' energies are our DFT code's too, as the chemical potentials are. The structures, the spins, the orbitals that decide which states count, the changes in the larger supercell and the relaxation that follows a capture are VASP's. So are r²SCAN's own gap and band edges above, and the energy by which the perfect crystal traps a carrier, which therefore compares only roughly with the energies here.", "With r²SCAN, VASP also relaxed the states that are stable or nearly so in a larger supercell, of 162 atoms whose images lie 13.8 Å apart, and corrected them likewise. That changed their energies by −0.04 eV at 0 with the hole trapped and 0.00 eV at −1. The results include those changes, while the structures, the relaxation that follows a capture and any other state's energy are the first cell's. Counting from the valence-band top, the first cell alone gave (0/−1) at 2.53 eV.", "At the level (0/−1) the hole is localised on a single O (one with 1 Ga and 1 Si neighbours). Its energy is taken from the orbital that it empties, in the distorted cell with that orbital filled, since r²SCAN would spread it out, and moves with the valence-band top from r²SCAN to HSE06. It isn't known whether the defect can turn positive, since no starting structure put a second hole into the first one's distortion.", "At a charge of −1, it has 4 O at 1.81 Å, where Si had 4 O at 1.61 Å. At a charge of 0 the defect has the localised hole. 85% of its orbital is on one O, with 6% on another O nearby. The first O's bond to Si, of 1.58 Å, lengthens by 0.10 Å, and its bond to Ga, of 1.82 Å, lengthens by 0.17 Å.", "At a charge of 0 the defect can capture an electron from the conduction-band bottom, which frees 5.21 eV. The atoms then move, by 2.3 amu^½ Å in mass-weighted distance, and give 1.44 eV to phonons, so the emission peaks at 3.77 eV. Of that relaxation, 0.38 eV is the correction for the cell's size, mostly for the ions' polarisation beyond it. The motion and its forces are only those within the cell. By the forces that set off that motion, the phonons' mean energy is 82 meV, and so the Huang–Rhys factor is 18. That makes the band 0.81 eV wide at half its height in the cold, and 0.84 eV at 300 K. The two states' parabolas cross 2.5 eV up, which is the classical barrier to capture without light. Any error in HSE06's gap passes into these energies. Stiff modes rule the phonons' mean energy, so the Huang–Rhys factor is a lower bound. In our tests in GaN, this method's emission peaks were 0.15 to 0.9 eV too low.", "At a charge of +3 at least one starting structure didn't settle, or rearranged the whole cell, and is left out.", "By this method a hole also traps itself in the perfect crystal, by 0.68 eV, so no more than the rest of its depth binds it to the defect.", "O₂ is taken as no richer than at 1000 K and 1 bar, and all else is at 0 K. With the Fermi level less than 3.20 eV below the conduction-band bottom its energy is below zero, so it would form until it had pushed the Fermi level back. The supercell's shape and volume were held, and the strain around this Ga reaches its images, so the formation energies may be too high or too low.", "The functionals r²SCAN, HSE06 and DD-RSH-CAM agree that this defect can turn negative (an acceptor level), but not on whether it can also turn positive (a donor level): in r²SCAN and HSE06 it is stable at a charge of 0 and −1; in DD-RSH-CAM at +2, +1, 0 and −1. A level counts here however deep it is, and needn't dope the crystal. Further charges may be stable in each. The one level that can be compared is (0/−1): r²SCAN, HSE06 and DD-RSH-CAM put it 33%, 18% and 34% of the way up their gaps, and differ by 16% of the gap. These results aren't independent: each hybrid starts from r²SCAN's structures and spins and tries no other charge, and r²SCAN takes HSE06's band edges. The programs differ too, since r²SCAN's energies are our DFT code's and a hybrid's are VASP's, which can account for part of any disagreement. In r²SCAN, the two programs put this defect's levels up to 0.02 eV apart, or 0.2% of the gap."]}, "run_times": {"this_property": ["Our DFT code, r²SCAN single point, 8 runs: from 3 s (9 atoms, 5×5×5 k-mesh) to 43 s (72 atoms, 1 k-point, spin-polarised, charged cell) on 4 vCPUs, summing to 3.4 min.", "Our DFT code, HSE06 single point with band energies (9 atoms, 4×4×4 k-mesh, bands at 3 k-points): 11 s on 16 vCPUs (AMD EPYC).", "Our DFT code, r²SCAN single point with band energies, 2 runs (9 atoms, 180 k-points): 4 s (bands at 4 k-points) and 6 s (bands at 18 k-points) on 4 vCPUs.", "Our DFT code, r²SCAN DFPT Γ-point phonons, permittivity and Born charges with their ground state (9 atoms, 5×5×5 k-mesh, further k-points of its own for the field's response): 11 s on 16 vCPUs (AMD EPYC).", "pydefect, finite-size charge corrections, 38 runs: 2 to 3 s each on 4 vCPUs, summing to 90 s.", "Its runs, timed or not, include those on the perfect crystal, and any on an element, but not those behind its hull of competing phases."]}}